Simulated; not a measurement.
{"series": "the step H in the O vacancy → the vacancy + H on a nearby anion, in a cell of charge +1, at the O vacancy of amorphous SiO₂ in a stack of amorphous HfO₂ on amorphous SiO₂, by its depth at interface 1, amorphous HfO₂ under amorphous SiO₂", "what_changes": "its depth, and with it the local bonds and strain, which differ from site to site", "about": "These values are gathered from the members' own records, and the series may have further members that aren't given here. A pair of members is compared in the methods that have both. The methods disagree on it if two put it in opposite orders, each by more than any stated margin, and it's otherwise too close to tell if one is within that margin. Signs are counted likewise. A percentage is null where the mean size is within the margin. Agreement between methods doesn't show that they're right.", "quantities": [{"quantity": "the barrier from the start, in eV", "methods_and_checks": ["Plane-wave PAW DFT, with waves that fade out about a cutoff of 510 eV and end at 561, the one k-point (¼, ¼, ¼) and 0.01 eV of Gaussian smearing. A learned potential proposed each route, and r²SCAN and HSE06 each relaxed its ends and its elastic band, unless a member's note says otherwise. The other hybrids are single points on HSE06's path, and the other functionals on r²SCAN's. Each member has its own lowest route, so the partner atoms can differ, as well as what the series changes. A route has a start and an end. Each is this route's own local minimum, with the reactants or the products side by side, and their lowest form can lie well under it. Against 10 measured activation energies of H₂'s reaction with dangling bonds and of the H's loss, with zero-point terms, HSE06 was 0.35 eV off on average (16% of their size). That missed our marks, but beat predicting no change between like cases. The others' mean misses were: HISS 0.36 eV (17%), r²SCAN 0.39 eV (18%). At the Si and Ge of a channel, its barriers counted from H₂ in the gas were on average 0.33 eV too low (21%), and its energies to free an H atom 0.48 eV too high (18%). Some of the measured barriers count from H₂ dissolved in the oxide, which could move that first error by 0.1 eV (6%) either way. Those are all in Si, SiGe, SiC or SiO₂, and no other material's, passivant's or step's energy was checked."], "members": [{"member": "at a depth of -0.3 Å (O71, which was bonded to one Hf and one Si)", "note": "In r²SCAN another route's end, with the products placed otherwise, lies 1.03 eV under this one's, so the barrier from there is that much higher.", "HSE06": 2.07, "HISS": 2.32, "r²SCAN": 2.17}, {"member": "at a depth of 0.8 Å (O83, which was bonded to two Si and one Hf)", "HSE06": 1.12, "HISS": 1.28, "r²SCAN": 1.16}, {"member": "at a depth of 1.5 Å (O44, which was bonded to one Hf and one Si)", "note": "In HSE06 an atom over 5 Å away moves by over 0.4 Å between the ends, so the energies may include a change in the stack itself. In r²SCAN the path passes a well of at least 0.23 eV, so it is more than one step, and only one of its tops was climbed. The two paths differ in whether Hf40–O207 changes, so some of the functionals' spread may come from that.", "HSE06": 2.5, "HISS": 2.74, "r²SCAN": 2.55}], "agreement": {"margin": 0.05, "all methods": {"on_each_member's_sign": {"agree": 3, "disagree": 0}, "on_each_pair's_order": {"agree": 3, "disagree": 0}}, "HISS against HSE06": {"on_each_member's_sign": {"agree": 3, "disagree": 0}, "on_each_pair's_order": {"agree": 3, "disagree": 0}, "mean_difference": 0.217, "mean_absolute_difference_as_percent_of_the_mean_size": 11.4, "mean_absolute_difference_in_changes_between_members_as_percent_of_their_mean_size": 6.5}, "r²SCAN against HSE06": {"on_each_member's_sign": {"agree": 3, "disagree": 0}, "on_each_pair's_order": {"agree": 3, "disagree": 0}, "mean_difference": 0.0633, "mean_absolute_difference_as_percent_of_the_mean_size": 3.3, "mean_absolute_difference_in_changes_between_members_as_percent_of_their_mean_size": 4.3}}}, {"quantity": "the reverse barrier, in eV", "methods_and_checks": ["Plane-wave PAW DFT, with waves that fade out about a cutoff of 510 eV and end at 561, the one k-point (¼, ¼, ¼) and 0.01 eV of Gaussian smearing. A learned potential proposed each route, and r²SCAN and HSE06 each relaxed its ends and its elastic band, unless a member's note says otherwise. The other hybrids are single points on HSE06's path, and the other functionals on r²SCAN's. Each member has its own lowest route, so the partner atoms can differ, as well as what the series changes. A route has a start and an end. Each is this route's own local minimum, with the reactants or the products side by side, and their lowest form can lie well under it. Against 10 measured activation energies of H₂'s reaction with dangling bonds and of the H's loss, with zero-point terms, HSE06 was 0.35 eV off on average (16% of their size). That missed our marks, but beat predicting no change between like cases. The others' mean misses were: HISS 0.36 eV (17%), r²SCAN 0.39 eV (18%). At the Si and Ge of a channel, its barriers counted from H₂ in the gas were on average 0.33 eV too low (21%), and its energies to free an H atom 0.48 eV too high (18%). Some of the measured barriers count from H₂ dissolved in the oxide, which could move that first error by 0.1 eV (6%) either way. Those are all in Si, SiGe, SiC or SiO₂, and no other material's, passivant's or step's energy was checked."], "members": [{"member": "at a depth of -0.3 Å (O71, which was bonded to one Hf and one Si)", "note": "In r²SCAN another route's end, with the products placed otherwise, lies 1.03 eV under this one's, so the barrier from there is that much higher.", "HSE06": 0.08, "HISS": 0.15, "r²SCAN": 0.04}, {"member": "at a depth of 0.8 Å (O83, which was bonded to two Si and one Hf)", "HSE06": 1.79, "HISS": 1.93, "r²SCAN": 1.68}, {"member": "at a depth of 1.5 Å (O44, which was bonded to one Hf and one Si)", "note": "In HSE06 an atom over 5 Å away moves by over 0.4 Å between the ends, so the energies may include a change in the stack itself. In r²SCAN the path passes a well of at least 0.23 eV, so it is more than one step, and only one of its tops was climbed. The two paths differ in whether Hf40–O207 changes, so some of the functionals' spread may come from that.", "HSE06": 0.47, "HISS": 0.52, "r²SCAN": 0.45}], "agreement": {"margin": 0.05, "all methods": {"on_each_member's_sign": {"agree": 2, "disagree": 0, "too_close_to_tell": 1}, "on_each_pair's_order": {"agree": 3, "disagree": 0}}, "HISS against HSE06": {"on_each_member's_sign": {"agree": 3, "disagree": 0}, "on_each_pair's_order": {"agree": 3, "disagree": 0}, "mean_difference": 0.0867, "mean_absolute_difference_as_percent_of_the_mean_size": 11.1, "mean_absolute_difference_in_changes_between_members_as_percent_of_their_mean_size": 5.3}, "r²SCAN against HSE06": {"on_each_member's_sign": {"agree": 2, "disagree": 0, "too_close_to_tell": 1}, "on_each_pair's_order": {"agree": 3, "disagree": 0}, "mean_difference": -0.0567, "mean_absolute_difference_as_percent_of_the_mean_size": 7.3, "mean_absolute_difference_in_changes_between_members_as_percent_of_their_mean_size": 5.3}}}, {"quantity": "the reaction energy, in eV", "methods_and_checks": ["Plane-wave PAW DFT, with waves that fade out about a cutoff of 510 eV and end at 561, the one k-point (¼, ¼, ¼) and 0.01 eV of Gaussian smearing. A learned potential proposed each route, and r²SCAN and HSE06 each relaxed its ends and its elastic band, unless a member's note says otherwise. The other hybrids are single points on HSE06's path, and the other functionals on r²SCAN's. Each member has its own lowest route, so the partner atoms can differ, as well as what the series changes. A route has a start and an end. Each is this route's own local minimum, with the reactants or the products side by side, and their lowest form can lie well under it. Against 10 measured activation energies of H₂'s reaction with dangling bonds and of the H's loss, with zero-point terms, HSE06 was 0.35 eV off on average (16% of their size). That missed our marks, but beat predicting no change between like cases. The others' mean misses were: HISS 0.36 eV (17%), r²SCAN 0.39 eV (18%). At the Si and Ge of a channel, its barriers counted from H₂ in the gas were on average 0.33 eV too low (21%), and its energies to free an H atom 0.48 eV too high (18%). Some of the measured barriers count from H₂ dissolved in the oxide, which could move that first error by 0.1 eV (6%) either way. Those are all in Si, SiGe, SiC or SiO₂, and no other material's, passivant's or step's energy was checked."], "members": [{"member": "at a depth of -0.3 Å (O71, which was bonded to one Hf and one Si)", "note": "In r²SCAN another route's end, with the products placed otherwise, lies 1.03 eV under this one's, so the barrier from there is that much higher.", "HSE06": 1.99, "HISS": 2.18, "r²SCAN": 2.13}, {"member": "at a depth of 0.8 Å (O83, which was bonded to two Si and one Hf)", "HSE06": -0.66, "HISS": -0.65, "r²SCAN": -0.52}, {"member": "at a depth of 1.5 Å (O44, which was bonded to one Hf and one Si)", "note": "In HSE06 an atom over 5 Å away moves by over 0.4 Å between the ends, so the energies may include a change in the stack itself. In r²SCAN the path passes a well of at least 0.23 eV, so it is more than one step, and only one of its tops was climbed. The two paths differ in whether Hf40–O207 changes, so some of the functionals' spread may come from that.", "HSE06": 2.03, "HISS": 2.22, "r²SCAN": 2.1}], "agreement": {"margin": 0.05, "all methods": {"on_each_member's_sign": {"agree": 3, "disagree": 0}, "on_each_pair's_order": {"agree": 2, "disagree": 0, "too_close_to_tell": 1}}, "HISS against HSE06": {"on_each_member's_sign": {"agree": 3, "disagree": 0}, "on_each_pair's_order": {"agree": 2, "disagree": 0, "too_close_to_tell": 1}, "mean_difference": 0.13, "mean_absolute_difference_as_percent_of_the_mean_size": 8.3, "mean_absolute_difference_in_changes_between_members_as_percent_of_their_mean_size": 6.7}, "r²SCAN against HSE06": {"on_each_member's_sign": {"agree": 3, "disagree": 0}, "on_each_pair's_order": {"agree": 2, "disagree": 0, "too_close_to_tell": 1}, "mean_difference": 0.117, "mean_absolute_difference_as_percent_of_the_mean_size": 7.5, "mean_absolute_difference_in_changes_between_members_as_percent_of_their_mean_size": 2.6}}}]}